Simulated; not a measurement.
{"formula": "CsCr5S8", "space_group": "C2/m", "property": "electric field gradients and quadrupole couplings", "method": {"name": "r²SCAN", "program": "dft", "known_error": "In our tests on 74 crystals, none a known magnet or with a U, 83 quadrupole couplings lay typically 10% from the measured ones, but small ones can be far off, and in four salts with nearly degenerate d orbitals Fe's Mössbauer splittings were mostly 1.6 to 3 times too large."}, "notes": ["The gradients are for atoms at rest. Vzz is the tensor's principal value of largest size. A coupling is the size of eQVzz/h, for the isotope's tabulated quadrupole moment Q (Stone, IAEA, INDC(NDS)-0833, 2021). A site's number counts its element's sites in the structure's order.", "The gradients are those of the magnetic state, whose order, uneven filling of the orbitals or slight distortion can give a site a gradient or an asymmetry that the structure's symmetry forbids. Where it makes a site's atoms differ, the largest is given. An NQR line leaves out the hyperfine field of that order, which would split it.", "The remaining notes are on the crystal's structure and ground state.", "r²SCAN can choose the wrong magnetic order, or give one to a crystal that really has none."], "caution": "Some of these results are doubtful; see the notes after them.", "values": {"sites": {"Cs": {"Vzz_1e21_V_per_m2": 9.33, "asymmetry": 0.59, "isotope": "133Cs", "quadrupole_coupling_size_MHz": 0.774, "highest_NQR_line_MHz": 0.16}, "Cr1": {"Vzz_1e21_V_per_m2": -2.23, "asymmetry": 0.26, "isotope": "53Cr", "quadrupole_coupling_size_MHz": 8.08, "highest_NQR_line_MHz": 4.09}, "Cr2": {"Vzz_1e21_V_per_m2": -0.4, "asymmetry": 0.48, "isotope": "53Cr", "quadrupole_coupling_size_MHz": 1.45, "highest_NQR_line_MHz": 0.752}, "Cr3": {"Vzz_1e21_V_per_m2": -1.34, "asymmetry": 0.33, "isotope": "53Cr", "quadrupole_coupling_size_MHz": 4.86, "highest_NQR_line_MHz": 2.47}, "S1": {"Vzz_1e21_V_per_m2": 2.81, "asymmetry": 0.21, "Vzz_axis": "towards a neighbouring Cr", "isotope": "33S", "quadrupole_coupling_size_MHz": 4.72, "highest_NQR_line_MHz": 2.38}, "S2": {"Vzz_1e21_V_per_m2": -2.97, "asymmetry": 0.18, "Vzz_axis": "at 65° to its shortest bond (to Cr)", "isotope": "33S", "quadrupole_coupling_size_MHz": 4.98, "highest_NQR_line_MHz": 2.5}, "S3": {"Vzz_1e21_V_per_m2": -3.06, "asymmetry": 0.47, "Vzz_axis": "at 57° to its shortest bond (to Cr)", "isotope": "33S", "quadrupole_coupling_size_MHz": 5.14, "highest_NQR_line_MHz": 2.66}, "S4": {"Vzz_1e21_V_per_m2": -3.42, "asymmetry": 0.84, "Vzz_axis": "at 64° to its shortest bond (to Cr)", "isotope": "33S", "quadrupole_coupling_size_MHz": 5.73, "highest_NQR_line_MHz": 3.19}}}, "structure": {"cell": {"a": 18.07, "b": 3.516, "c": 8.819, "beta": 105.23}, "sites": [["Cs", "2a", 0, 0, 0], ["Cr", "2d", 0, 0.5, 0.5], ["Cr", "4i", 0.1617, 0, 0.4847], ["Cr", "4i", 0.2055, 0, 0.833], ["S", "4i", 0.0762, 0, 0.6494], ["S", "4i", 0.2597, 0, 0.3403], ["S", "4i", 0.3269, 0, 0.0164], ["S", "4i", 0.4106, 0, 0.6599]], "relaxed_in": "r²SCAN", "starting_structure": "a measured one from the Crystallography Open Database"}, "ground_state": {"method": "r²SCAN", "program": "dft", "energy_above_hull_meV_per_atom": 0, "magnetic_order": "antiferromagnetic"}, "notes_on_the_results": {"notes": ["By Löwdin's projections, S2's p orbital along the axis of Vzz holds 1.63 electrons, and the two across it 1.58 each on average; S3's p orbital along the axis of Vzz holds 1.58 electrons, and the two across it 1.52 each on average; S4's p orbital along the axis of Vzz holds 1.60 electrons, and the two across it 1.53 each on average. These counts move charge from anions to cations, so they compare only between sites with like neighbours, and to about 0.03 electron. In our tests an imbalance of under 0.2 electron followed the gradient poorly.", "Where the asymmetry is near 1, Vzz's sign and axis say little.", "The remaining notes are on the crystal's structure and ground state.", "Learned potentials relaxed some other structures of this formula and put them higher, and DFT didn't calculate them, so one may still be lower.", "Without a U, the gap in r²SCAN of a compound with moments on an open d shell can be several times too narrow."]}, "run_times": {"this_property": ["r²SCAN single point with electric field gradients (28 atoms, 96 k-points, spin-polarised): 56 s on 16 vCPUs (AMD EPYC).", "r²SCAN single point (28 atoms, 96 k-points, spin-polarised): 76 s on 16 vCPUs (AMD EPYC).", "Together these used 35 vCPU-minutes."]}}